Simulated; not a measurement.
{"series": "A free film of tetragonal (P4₂/nmc) ZrO2 with (001) faces, 6 layers of cations thick, at its crystal's own lattice, with n × (H2O taken up) on each face of the cell", "what_changes": "the number n", "about": "These values are gathered from the members' own records, and the series may have further members that aren't given here. A pair of members is compared in the methods that have both. The methods disagree on it if two put it in opposite orders, each by more than any stated margin, and it's otherwise too close to tell if one is within that margin. Signs are counted likewise. A percentage is null where the mean size is within the margin. Agreement between methods doesn't show that they're right.", "quantities": [{"quantity": "the mean surface energy of its two faces, against free H2O at 0 K, in J/m²", "methods_and_checks": ["Single points, in VASP unless another code is named, on r²SCAN+rVV10 structures that the learned potential PET-MAD searched, at 0 K with static nuclei. One-shot HSE06 is HSE06's energy and levels on r²SCAN+rVV10's orbitals, without self-consistency. r²SCAN+rVV10's adsorption energies of water, with no vibrations, against 10 heats measured on oxides' powders: 39% off on average (our mark is 25%), and 10 are too large in size; the changes between them are 59% off (mark 50%), and 26 of 33 go the right way. This missed our marks. r²SCAN+rVV10's adsorption energies of water and ammonia, with no vibrations, against 6 from thermal desorption off single faces of TiO2 and MgO: 24% off on average (our mark is 25%), and 5 are too large in size; the changes between them are 40% off (mark 50%), and 6 of 6 go the right way. This met our marks. r²SCAN+rVV10's surface energies with water, against 7 measured on powders: 62% off on average (our mark is 25%), and 0 are too large in size; the changes between them are 92% off (mark 50%), and 13 of 17 go the right way. This missed our marks. A search with twice the effort, from another seed, found a lower form, by over 0.02 J/m², in 3 of 34 films with an ending or moved ions that keep their phase. The largest gain was 0.09 J/m², or 8% of their mean surface energy. The records give the forms so found, but a film with no such start may have missed as much."], "members": [{"member": "n = 1", "note": "It has left its phase, as it was cut, and its middle fits the polar orthorhombic (Pca2₁) crystal. The bare film that its change counts from is only metastable, 0.03 J/m² over one that has left the phase, in r²SCAN+rVV10."}, {"member": "n = 2", "note": "A film that we count as having left this phase is 0.29 J/m² lower in r²SCAN+rVV10. Any faces with which it leaves its phase are passed over, so its faces needn't be those that it has at other thicknesses. The bare film that its change counts from is only metastable, 0.03 J/m² over one that has left the phase, in r²SCAN+rVV10.", "r²SCAN+rVV10": 0.1, "r²SCAN": 0.056, "PBEsol": -0.019, "LDA": -0.315, "one-shot HSE06": 0.177, "HSE06": 0.172}, {"member": "n = 3", "note": "A film that we count as having left this phase is 0.28 J/m² lower in r²SCAN+rVV10. Any faces with which it leaves its phase are passed over, so its faces needn't be those that it has at other thicknesses. The bare film that its change counts from is only metastable, 0.03 J/m² over one that has left the phase, in r²SCAN+rVV10. Some of its molecules are on no cation, and its levels depend on how those are turned, so they aren't compared.", "r²SCAN+rVV10": -0.33, "r²SCAN": -0.294, "PBEsol": -0.425, "LDA": -0.929, "one-shot HSE06": -0.07, "HSE06": -0.081}, {"member": "n = 4", "note": "A film that we count as having left this phase is 0.24 J/m² lower in r²SCAN+rVV10. Any faces with which it leaves its phase are passed over, so its faces needn't be those that it has at other thicknesses. The bare film that its change counts from is only metastable, 0.03 J/m² over one that has left the phase, in r²SCAN+rVV10. Some of its molecules are on no cation, and its levels depend on how those are turned, so they aren't compared.", "r²SCAN+rVV10": -0.915, "r²SCAN": -0.795, "PBEsol": -0.997, "LDA": -1.766, "one-shot HSE06": -0.475, "HSE06": -0.492}], "agreement": {"margin": 0.02, "all methods": {"on_each_member's_sign": {"agree": 2, "disagree": 1}, "on_each_pair's_order": {"agree": 3, "disagree": 0}}, "r²SCAN against r²SCAN+rVV10": {"on_each_member's_sign": {"agree": 3, "disagree": 0}, "on_each_pair's_order": {"agree": 3, "disagree": 0}, "mean_difference": 0.0373, "mean_absolute_difference_as_percent_of_the_mean_size": 14.9, "mean_absolute_difference_in_changes_between_members_as_percent_of_their_mean_size": 16.2}, "PBEsol against r²SCAN+rVV10": {"on_each_member's_sign": {"agree": 2, "disagree": 0, "too_close_to_tell": 1}, "on_each_pair's_order": {"agree": 3, "disagree": 0}, "mean_difference": -0.0987, "mean_absolute_difference_as_percent_of_the_mean_size": 22.0, "mean_absolute_difference_in_changes_between_members_as_percent_of_their_mean_size": 3.6}, "LDA against r²SCAN+rVV10": {"on_each_member's_sign": {"agree": 2, "disagree": 1}, "on_each_pair's_order": {"agree": 3, "disagree": 0}, "mean_difference": -0.622, "mean_absolute_difference_as_percent_of_the_mean_size": 138.7, "mean_absolute_difference_in_changes_between_members_as_percent_of_their_mean_size": 43.0}, "one-shot HSE06 against r²SCAN+rVV10": {"on_each_member's_sign": {"agree": 3, "disagree": 0}, "on_each_pair's_order": {"agree": 3, "disagree": 0}, "mean_difference": 0.259, "mean_absolute_difference_as_percent_of_the_mean_size": 57.8, "mean_absolute_difference_in_changes_between_members_as_percent_of_their_mean_size": 35.8}, "HSE06 against r²SCAN+rVV10": {"on_each_member's_sign": {"agree": 3, "disagree": 0}, "on_each_pair's_order": {"agree": 3, "disagree": 0}, "mean_difference": 0.248, "mean_absolute_difference_as_percent_of_the_mean_size": 55.3, "mean_absolute_difference_in_changes_between_members_as_percent_of_their_mean_size": 34.6}}}, {"quantity": "the film's energy over the compound's usual crystal, against free H2O at 0 K, in meV per cation", "methods_and_checks": ["Single points, in VASP unless another code is named, on r²SCAN+rVV10 structures that the learned potential PET-MAD searched, at 0 K with static nuclei. One-shot HSE06 is HSE06's energy and levels on r²SCAN+rVV10's orbitals, without self-consistency. r²SCAN+rVV10's adsorption energies of water, with no vibrations, against 10 heats measured on oxides' powders: 39% off on average (our mark is 25%), and 10 are too large in size; the changes between them are 59% off (mark 50%), and 26 of 33 go the right way. This missed our marks. r²SCAN+rVV10's adsorption energies of water and ammonia, with no vibrations, against 6 from thermal desorption off single faces of TiO2 and MgO: 24% off on average (our mark is 25%), and 5 are too large in size; the changes between them are 40% off (mark 50%), and 6 of 6 go the right way. This met our marks. r²SCAN+rVV10's surface energies with water, against 7 measured on powders: 62% off on average (our mark is 25%), and 0 are too large in size; the changes between them are 92% off (mark 50%), and 13 of 17 go the right way. This missed our marks. A search with twice the effort, from another seed, found a lower form, by over 0.02 J/m², in 3 of 34 films with an ending or moved ions that keep their phase. The largest gain was 0.09 J/m², or 8% of their mean surface energy. The records give the forms so found, but a film with no such start may have missed as much."], "members": [{"member": "n = 1", "note": "It has left its phase, as it was cut, and its middle fits the polar orthorhombic (Pca2₁) crystal. The bare film that its change counts from is only metastable, 0.03 J/m² over one that has left the phase, in r²SCAN+rVV10.", "r²SCAN+rVV10": 174.0, "r²SCAN": 150.0, "PBEsol": 139.9, "LDA": 116.2, "one-shot HSE06": 161.4, "HSE06": 160.9}, {"member": "n = 2", "note": "A film that we count as having left this phase is 0.29 J/m² lower in r²SCAN+rVV10. Any faces with which it leaves its phase are passed over, so its faces needn't be those that it has at other thicknesses. The bare film that its change counts from is only metastable, 0.03 J/m² over one that has left the phase, in r²SCAN+rVV10.", "r²SCAN+rVV10": 87.6, "r²SCAN": 94.7, "PBEsol": 73.6, "LDA": -30.0, "one-shot HSE06": 144.2, "HSE06": 141.7}, {"member": "n = 3", "note": "A film that we count as having left this phase is 0.28 J/m² lower in r²SCAN+rVV10. Any faces with which it leaves its phase are passed over, so its faces needn't be those that it has at other thicknesses. The bare film that its change counts from is only metastable, 0.03 J/m² over one that has left the phase, in r²SCAN+rVV10. Some of its molecules are on no cation, and its levels depend on how those are turned, so they aren't compared.", "r²SCAN+rVV10": -27.9, "r²SCAN": 0.7, "PBEsol": -35.7, "LDA": -195.1, "one-shot HSE06": 77.7, "HSE06": 73.6}, {"member": "n = 4", "note": "A film that we count as having left this phase is 0.24 J/m² lower in r²SCAN+rVV10. Any faces with which it leaves its phase are passed over, so its faces needn't be those that it has at other thicknesses. The bare film that its change counts from is only metastable, 0.03 J/m² over one that has left the phase, in r²SCAN+rVV10. Some of its molecules are on no cation, and its levels depend on how those are turned, so they aren't compared.", "r²SCAN+rVV10": -185.0, "r²SCAN": -134.0, "PBEsol": -189.5, "LDA": -420.0, "one-shot HSE06": -31.2, "HSE06": -36.9}], "agreement": {"margin": 3.0, "all methods": {"on_each_member's_sign": {"agree": 2, "disagree": 2}, "on_each_pair's_order": {"agree": 6, "disagree": 0}}, "r²SCAN against r²SCAN+rVV10": {"on_each_member's_sign": {"agree": 3, "disagree": 0, "too_close_to_tell": 1}, "on_each_pair's_order": {"agree": 6, "disagree": 0}, "mean_difference": 15.7, "mean_absolute_difference_as_percent_of_the_mean_size": 23.3, "mean_absolute_difference_in_changes_between_members_as_percent_of_their_mean_size": 20.7}, "PBEsol against r²SCAN+rVV10": {"on_each_member's_sign": {"agree": 4, "disagree": 0}, "on_each_pair's_order": {"agree": 6, "disagree": 0}, "mean_difference": -15.1, "mean_absolute_difference_as_percent_of_the_mean_size": 12.7, "mean_absolute_difference_in_changes_between_members_as_percent_of_their_mean_size": 8.0}, "LDA against r²SCAN+rVV10": {"on_each_member's_sign": {"agree": 3, "disagree": 1}, "on_each_pair's_order": {"agree": 6, "disagree": 0}, "mean_difference": -144.0, "mean_absolute_difference_as_percent_of_the_mean_size": 121.7, "mean_absolute_difference_in_changes_between_members_as_percent_of_their_mean_size": 48.7}, "one-shot HSE06 against r²SCAN+rVV10": {"on_each_member's_sign": {"agree": 3, "disagree": 1}, "on_each_pair's_order": {"agree": 6, "disagree": 0}, "mean_difference": 75.8, "mean_absolute_difference_as_percent_of_the_mean_size": 69.3, "mean_absolute_difference_in_changes_between_members_as_percent_of_their_mean_size": 46.0}, "HSE06 against r²SCAN+rVV10": {"on_each_member's_sign": {"agree": 3, "disagree": 1}, "on_each_pair's_order": {"agree": 6, "disagree": 0}, "mean_difference": 72.7, "mean_absolute_difference_as_percent_of_the_mean_size": 66.8, "mean_absolute_difference_in_changes_between_members_as_percent_of_their_mean_size": 44.5}}}, {"quantity": "the film's gap, in eV", "methods_and_checks": ["Single points, in VASP unless another code is named, on r²SCAN+rVV10 structures that the learned potential PET-MAD searched, at 0 K with static nuclei. One-shot HSE06 is HSE06's energy and levels on r²SCAN+rVV10's orbitals, without self-consistency. The crystals' ionisation energies in HSE06, one-shot or self-consistent, against 9 from photoemission on oxides and GaN: 7% off on average (our mark is 10%), and 3 are too large in size; the changes between them are 71% off (mark 50%), and 24 of 27 go the right way. This missed our marks. A search with twice the effort, from another seed, found a lower form, by over 0.02 J/m², in 3 of 34 films with an ending or moved ions that keep their phase. The largest gain was 0.09 J/m², or 8% of their mean surface energy. The records give the forms so found, but a film with no such start may have missed as much. With hydrogen on the faces, the levels depend on which of several nearly tied arrangements is lowest. In 33 of our first 94 watered films with several forms, those within 0.1 eV of each other differed by over 0.5 eV in the vacuum's step, and by up to 1.9 eV, or 30% of an ionisation energy. One-shot gaps are wider than self-consistent ones by 10% in TiO2, 32% in CeO2, and within 5% of them in our other compounds that had both."], "members": [{"member": "n = 1", "note": "It has left its phase, as it was cut, and its middle fits the polar orthorhombic (Pca2₁) crystal. The bare film that its change counts from is only metastable, 0.03 J/m² over one that has left the phase, in r²SCAN+rVV10.", "r²SCAN+rVV10": 4.44, "one-shot HSE06": 5.69, "HSE06": 5.57}, {"member": "n = 2", "note": "A film that we count as having left this phase is 0.29 J/m² lower in r²SCAN+rVV10. Any faces with which it leaves its phase are passed over, so its faces needn't be those that it has at other thicknesses. The bare film that its change counts from is only metastable, 0.03 J/m² over one that has left the phase, in r²SCAN+rVV10.", "r²SCAN+rVV10": 4.52, "one-shot HSE06": 5.78, "HSE06": 5.67}, {"member": "n = 3", "note": "A film that we count as having left this phase is 0.28 J/m² lower in r²SCAN+rVV10. Any faces with which it leaves its phase are passed over, so its faces needn't be those that it has at other thicknesses. The bare film that its change counts from is only metastable, 0.03 J/m² over one that has left the phase, in r²SCAN+rVV10. Some of its molecules are on no cation, and its levels depend on how those are turned, so they aren't compared."}, {"member": "n = 4", "note": "A film that we count as having left this phase is 0.24 J/m² lower in r²SCAN+rVV10. Any faces with which it leaves its phase are passed over, so its faces needn't be those that it has at other thicknesses. The bare film that its change counts from is only metastable, 0.03 J/m² over one that has left the phase, in r²SCAN+rVV10. Some of its molecules are on no cation, and its levels depend on how those are turned, so they aren't compared."}], "agreement": {"margin": 0.05, "all methods": {"on_each_member's_sign": {"agree": 2, "disagree": 0}, "on_each_pair's_order": {"agree": 1, "disagree": 0}}, "one-shot HSE06 against r²SCAN+rVV10": {"on_each_member's_sign": {"agree": 2, "disagree": 0}, "on_each_pair's_order": {"agree": 1, "disagree": 0}, "mean_difference": 1.26, "mean_absolute_difference_as_percent_of_the_mean_size": 28.0, "mean_absolute_difference_in_changes_between_members_as_percent_of_their_mean_size": 12.5}, "HSE06 against r²SCAN+rVV10": {"on_each_member's_sign": {"agree": 2, "disagree": 0}, "on_each_pair's_order": {"agree": 1, "disagree": 0}, "mean_difference": 1.14, "mean_absolute_difference_as_percent_of_the_mean_size": 25.4, "mean_absolute_difference_in_changes_between_members_as_percent_of_their_mean_size": 25.0}}}, {"quantity": "the energy of the change from the bare film, against free H2O at 0 K, in eV for each (H2O taken up)", "methods_and_checks": ["Single points, in VASP unless another code is named, on r²SCAN+rVV10 structures that the learned potential PET-MAD searched, at 0 K with static nuclei. One-shot HSE06 is HSE06's energy and levels on r²SCAN+rVV10's orbitals, without self-consistency. r²SCAN+rVV10's adsorption energies of water, with no vibrations, against 10 heats measured on oxides' powders: 39% off on average (our mark is 25%), and 10 are too large in size; the changes between them are 59% off (mark 50%), and 26 of 33 go the right way. This missed our marks. r²SCAN+rVV10's adsorption energies of water and ammonia, with no vibrations, against 6 from thermal desorption off single faces of TiO2 and MgO: 24% off on average (our mark is 25%), and 5 are too large in size; the changes between them are 40% off (mark 50%), and 6 of 6 go the right way. This met our marks. r²SCAN+rVV10's surface energies with water, against 7 measured on powders: 62% off on average (our mark is 25%), and 0 are too large in size; the changes between them are 92% off (mark 50%), and 13 of 17 go the right way. This missed our marks. A search with twice the effort, from another seed, found a lower form, by over 0.02 J/m², in 3 of 34 films with an ending or moved ions that keep their phase. The largest gain was 0.09 J/m², or 8% of their mean surface energy. The records give the forms so found, but a film with no such start may have missed as much."], "members": [{"member": "n = 1", "note": "It has left its phase, as it was cut, and its middle fits the polar orthorhombic (Pca2₁) crystal. The bare film that its change counts from is only metastable, 0.03 J/m² over one that has left the phase, in r²SCAN+rVV10.", "r²SCAN+rVV10": -1.981, "r²SCAN": -1.812, "PBEsol": -1.816, "LDA": -2.315, "one-shot HSE06": -1.659, "HSE06": -1.66}, {"member": "n = 2", "note": "A film that we count as having left this phase is 0.29 J/m² lower in r²SCAN+rVV10. Any faces with which it leaves its phase are passed over, so its faces needn't be those that it has at other thicknesses. The bare film that its change counts from is only metastable, 0.03 J/m² over one that has left the phase, in r²SCAN+rVV10.", "r²SCAN+rVV10": -1.25, "r²SCAN": -1.072, "PBEsol": -1.107, "LDA": -1.596, "one-shot HSE06": -0.881, "HSE06": -0.888}, {"member": "n = 3", "note": "A film that we count as having left this phase is 0.28 J/m² lower in r²SCAN+rVV10. Any faces with which it leaves its phase are passed over, so its faces needn't be those that it has at other thicknesses. The bare film that its change counts from is only metastable, 0.03 J/m² over one that has left the phase, in r²SCAN+rVV10. Some of its molecules are on no cation, and its levels depend on how those are turned, so they aren't compared.", "r²SCAN+rVV10": -1.064, "r²SCAN": -0.903, "PBEsol": -0.957, "LDA": -1.394, "one-shot HSE06": -0.72, "HSE06": -0.728}, {"member": "n = 4", "note": "A film that we count as having left this phase is 0.24 J/m² lower in r²SCAN+rVV10. Any faces with which it leaves its phase are passed over, so its faces needn't be those that it has at other thicknesses. The bare film that its change counts from is only metastable, 0.03 J/m² over one that has left the phase, in r²SCAN+rVV10. Some of its molecules are on no cation, and its levels depend on how those are turned, so they aren't compared.", "r²SCAN+rVV10": -1.034, "r²SCAN": -0.879, "PBEsol": -0.948, "LDA": -1.383, "one-shot HSE06": -0.704, "HSE06": -0.712}], "agreement": {"margin": 0.03, "all methods": {"on_each_member's_sign": {"agree": 4, "disagree": 0}, "on_each_pair's_order": {"agree": 5, "disagree": 0, "too_close_to_tell": 1}}, "r²SCAN against r²SCAN+rVV10": {"on_each_member's_sign": {"agree": 4, "disagree": 0}, "on_each_pair's_order": {"agree": 5, "disagree": 0, "too_close_to_tell": 1}, "mean_difference": 0.166, "mean_absolute_difference_as_percent_of_the_mean_size": 12.4, "mean_absolute_difference_in_changes_between_members_as_percent_of_their_mean_size": 2.5}, "PBEsol against r²SCAN+rVV10": {"on_each_member's_sign": {"agree": 4, "disagree": 0}, "on_each_pair's_order": {"agree": 5, "disagree": 0, "too_close_to_tell": 1}, "mean_difference": 0.125, "mean_absolute_difference_as_percent_of_the_mean_size": 9.4, "mean_absolute_difference_in_changes_between_members_as_percent_of_their_mean_size": 9.0}, "LDA against r²SCAN+rVV10": {"on_each_member's_sign": {"agree": 4, "disagree": 0}, "on_each_pair's_order": {"agree": 5, "disagree": 0, "too_close_to_tell": 1}, "mean_difference": -0.34, "mean_absolute_difference_as_percent_of_the_mean_size": 25.5, "mean_absolute_difference_in_changes_between_members_as_percent_of_their_mean_size": 2.3}, "one-shot HSE06 against r²SCAN+rVV10": {"on_each_member's_sign": {"agree": 4, "disagree": 0}, "on_each_pair's_order": {"agree": 5, "disagree": 0, "too_close_to_tell": 1}, "mean_difference": 0.341, "mean_absolute_difference_as_percent_of_the_mean_size": 25.6, "mean_absolute_difference_in_changes_between_members_as_percent_of_their_mean_size": 5.1}, "HSE06 against r²SCAN+rVV10": {"on_each_member's_sign": {"agree": 4, "disagree": 0}, "on_each_pair's_order": {"agree": 5, "disagree": 0, "too_close_to_tell": 1}, "mean_difference": 0.335, "mean_absolute_difference_as_percent_of_the_mean_size": 25.2, "mean_absolute_difference_in_changes_between_members_as_percent_of_their_mean_size": 4.5}}}, {"quantity": "the mean surface stress, in N/m", "methods_and_checks": ["Single points, in VASP unless another code is named, on r²SCAN+rVV10 structures that the learned potential PET-MAD searched, at 0 K with static nuclei. One-shot HSE06 is HSE06's energy and levels on r²SCAN+rVV10's orbitals, without self-consistency. It hasn't been checked against measurements. A search with twice the effort, from another seed, found a lower form, by over 0.02 J/m², in 3 of 34 films with an ending or moved ions that keep their phase. The largest gain was 0.09 J/m², or 8% of their mean surface energy. The records give the forms so found, but a film with no such start may have missed as much."], "members": [{"member": "n = 1", "note": "It has left its phase, as it was cut, and its middle fits the polar orthorhombic (Pca2₁) crystal. The bare film that its change counts from is only metastable, 0.03 J/m² over one that has left the phase, in r²SCAN+rVV10."}, {"member": "n = 2", "note": "A film that we count as having left this phase is 0.29 J/m² lower in r²SCAN+rVV10. Any faces with which it leaves its phase are passed over, so its faces needn't be those that it has at other thicknesses. The bare film that its change counts from is only metastable, 0.03 J/m² over one that has left the phase, in r²SCAN+rVV10.", "r²SCAN+rVV10": -0.81}, {"member": "n = 3", "note": "A film that we count as having left this phase is 0.28 J/m² lower in r²SCAN+rVV10. Any faces with which it leaves its phase are passed over, so its faces needn't be those that it has at other thicknesses. The bare film that its change counts from is only metastable, 0.03 J/m² over one that has left the phase, in r²SCAN+rVV10. Some of its molecules are on no cation, and its levels depend on how those are turned, so they aren't compared.", "r²SCAN+rVV10": -0.61}, {"member": "n = 4", "note": "A film that we count as having left this phase is 0.24 J/m² lower in r²SCAN+rVV10. Any faces with which it leaves its phase are passed over, so its faces needn't be those that it has at other thicknesses. The bare film that its change counts from is only metastable, 0.03 J/m² over one that has left the phase, in r²SCAN+rVV10. Some of its molecules are on no cation, and its levels depend on how those are turned, so they aren't compared.", "r²SCAN+rVV10": -0.99}]}]}